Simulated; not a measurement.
{"formula": "ZrNiB4", "space_group": "Pbam", "property": "plasma frequency and Fermi velocity", "method": {"name": "r²SCAN", "program": "The DFT code and BoltzTraP2 26.3.1", "known_error": "In our tests on 28 metals, its plasma frequencies missed the measured ones by 13% in the median and were mostly too high, most of all in the magnets Fe and FeSn, at 1.7 and 2.6 times the measured."}, "notes": ["BoltzTraP2 interpolated the bands from 2952 irreducible k-points. The sums over the Fermi surface are at 300 K, without spin–orbit coupling. The plasma frequency is Drude's, unscreened. All electrons are taken to have one mean free path λ, which isn't calculated. Correlations that make electrons heavier are left out."], "structure": {"cell": {"a": 5.785, "b": 11.223, "c": 3.277}, "sites": [["Zr", "4g", 0.1256, 0.1516, 0], ["Ni", "4g", 0.133, 0.4116, 0], ["B", "4h", 0.0266, 0.6937, 0.5], ["B", "4h", 0.1165, 0.5484, 0.5], ["B", "4h", 0.1336, 0.9679, 0.5], ["B", "4h", 0.2122, 0.8133, 0.5]], "relaxed_in": "r²SCAN", "starting_structure": "a calculated one from the Alexandria database"}, "values": {"plasma_frequency_eV": 2.98, "rms_fermi_velocity_1e5_m_per_s": 3.29, "resistivity_times_mean_free_path_1e-16_ohm_m2": 19.8, "lowest_plasma_frequency_eV": 2.64, "highest_plasma_frequency_eV": 3.47, "resistivity_times_mean_free_path_along_best_axis_1e-16_ohm_m2": 15.4, "resistivity_times_mean_free_path_along_worst_axis_1e-16_ohm_m2": 23.4}, "ground_state": {"method": "r²SCAN", "program": "dft", "energy_above_hull_meV_per_atom": 8, "magnetic_order": "none"}, "notes_on_the_results": {"notes": ["The plasma frequency is 3.47 eV along c, 2.76 along a and 2.64 along b, with a root mean square of 2.98. On their own k-mesh, these sums have 0.28 states per eV and atom at the Fermi level.", "The resistivity times λ is 15.4 × 10⁻¹⁶ Ω m² along c, 22.6 along b and 23.4 along a, with a harmonic mean of 19.8."]}, "run_times": {"this_property": ["r²SCAN single point with band energies, 12 runs (24 atoms, 216 k-points): from 17 s (bands at 320 k-points) to 71 s (bands at 984 k-points) on 16 vCPUs, summing to 6.6 min.", "BoltzTraP2, band interpolation and Boltzmann transport, 5 runs (24 atoms, 8 bands): from 4 s (78 irreducible k-points) to 60 s (2,952 irreducible k-points) on 4 vCPUs (Intel Xeon), summing to 87 s.", "Together these used 1.9 vCPU-hours."]}}